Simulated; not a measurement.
{"formula": "TiGeO4", "space_group": "P2_1/c", "property": "point defect", "of": {"defect": "interstitial H"}, "method": {"name": "DD-RSH-CAM supercell at one k-point, with the atoms held where r²SCAN left them after a search in PBEsol, and corrected for its size", "program": "Our DFT code for the hybrid's energies, with VASP 6.6.1 for the search and the defect's orbitals, our DFT code for the band gap and the permittivities, and pydefect 0.10.1 for the correction", "known_error": "This sort of defect wasn't checked systematically, but donors' levels deeper than 0.1 eV were 0.4 eV from measured ones on average, and anion vacancies' 0.2 eV. Those checks against measurement, and any on this hybrid's levels in the notes, took its energies from VASP, and weren't repeated with our DFT code's, which are used here."}, "notes": ["Charges from +1 to −1 were calculated, in a supercell of 96 atoms whose images lie 10.7 Å apart. There, at one mean-value k-point, away from Γ, VASP relaxed twelve defect structures with PBEsol, and then, with r²SCAN, the best at each charge that the defect held. A relaxation stops, often at its first step in the second functional, once it is predicted to gain under 4 meV more in the first or 8 meV in the second, and that gain is counted. One that runs out of steps may have up to 50 meV left. The size correction (after Kumagai and Oba) uses a static permittivity of 33 to 188 by axis.", "Only its likeliest places were calculated, so a lower one may have been missed. Only the nearest neighbours are listed, so longer bonds may be left out.", "The remaining notes are on the crystal's structure and ground state.", "The gap in r²SCAN is typically 20 to 30% too narrow, by our tests."], "caution": "Some of these results are doubtful; see the notes after them.", "structure": {"cell": {"a": 5.373, "b": 4.492, "c": 5.347, "beta": 113.47}, "sites": [["Ti", "2a", 0, 0, 0], ["Ge", "2d", 0.5, 0, 0.5], ["O", "4e", 0.1603, 0.1864, 0.3554], ["O", "4e", 0.3534, 0.7023, 0.6571]], "relaxed_in": "r²SCAN", "starting_structure": "a calculated one from the Alexandria database"}, "values": {"host_band_gap_eV": 4.22, "stable_charges": [1, 0], "further_charges_may_be_stable": true, "transition_levels": [{"charges": "+1/0", "above_valence_band_eV": 3.46, "below_conduction_band_eV": 0.77}]}, "ground_state": {"method": "r²SCAN", "program": "our DFT code", "energy_above_hull_meV_per_atom": 46, "magnetic_order": "none"}, "notes_on_the_results": {"notes": ["VASP then ran DD-RSH-CAM on three of the defect's structures and on the perfect cell, with the atoms held. Those are the states that were stable in r²SCAN or might become so, and the hybrid hasn't tested any other charge. The valence-band top is the perfect cell's highest level, moved by r²SCAN's step from its k-point to the true top, and the gap of 4.2 eV is DD-RSH-CAM's by our DFT code. DD-RSH-CAM's share of exact exchange falls from 100% at short range to 18% at long range, which is the inverse of the crystal's electronic permittivity, and is half way between at 0.3 Å. Where a band edge is made of d levels whose shell isn't full, DD-RSH-CAM's gap can be far too wide: by 1 to 3 eV in the monoxides from MnO to NiO (Liu et al., 2020, J. Phys.: Condens. Matter 32, 015502). In our tests it is 0.7 eV too wide in TiO₂, whose shell is empty, and in LiCoO₂, whose cobalt has no moment, it is 6.5 eV where HSE06 gives 4.2. Our DFT code then ran each of VASP's DD-RSH-CAM supercells again, with its own PAW files, starting from VASP's spins, and sought no other spin. The hybrid's energies and forces, the potentials for its size corrections and the perfect cell's levels are all our DFT code's. VASP's runs give only the shapes and heights of the defect's orbitals, which decide whether a state counts, and the atoms' shares of the spin.", "As the Fermi level rises through the gap, the defect's charge goes from +1 to 0. (+1/0) lies 3.46 eV above the valence-band top and 0.77 eV below the conduction-band bottom. No negative state was found to be stable in the gap (but no starting structure put a second electron into the first one's distortion).", "Counting from the valence-band top, the study from r²SCAN's energies, in HSE06's gap of 3.2 eV, has (+1/0) at 3.03 eV. That puts (+1/0) 0.19 eV below HSE06's conduction-band bottom. That study's energy at a charge of 0 isn't plain r²SCAN's, whose self-interaction tends to spread a carrier. The trapped electron's energy is taken from its orbital, as calculated in the same structure without that carrier.", "At a charge of +1, it has 1 O at 0.99 Å. At a charge of 0, with one unpaired electron and 87% of the atoms' spin on one Ti, it has 1 O at 0.99 Å.", "At a charge of 0, DD-RSH-CAM leaves a force of 0.8 eV/Å, net of any in the perfect cell, on an atom, so that state might gain up to some tenths of an eV by relaxing."]}, "run_times": {"this_property": ["Our DFT code, r²SCAN DFPT permittivity and Born charges with their ground state (12 atoms, 120 k-points, further k-points of its own for the field's response): 22 s on 16 vCPUs (AMD EPYC).", "Our DFT code, RPA@r²SCAN dielectric matrix at one q-point with its ground state (12 atoms, 6 k-points, 1,062 empty bands, 150 eV screening cutoff): 11 s on 16 vCPUs (AMD EPYC).", "Our DFT code, DD-RSH-CAM single point (12 atoms, 90 k-points): 22 s on 16 vCPUs (AMD EPYC).", "Our DFT code, DD-RSH-CAM's screened stand-in single point with band energies (12 atoms, 90 k-points, bands at 1 k-point): 53 s on 16 vCPUs (Intel Xeon).", "Our DFT code, r²SCAN single point (12 atoms, 72 k-points): 7 s on 4 vCPUs (Intel Xeon).", "Our DFT code, HSE06 single point with band energies (12 atoms, 90 k-points, bands at 1 k-point): 43 s on 16 vCPUs (Intel Xeon).", "Our DFT code, r²SCAN single point with band energies (12 atoms, 160 k-points, bands at 4 k-points): 13 s on 4 vCPUs (Intel Xeon).", "Our DFT code, r²SCAN DFPT Γ-point phonons, permittivity and Born charges with their ground state (12 atoms, 120 k-points, further k-points of its own for the field's response): 38 s on 16 vCPUs (AMD EPYC).", "Our DFT code, r²SCAN DFPT Γ-point phonons with their ground state (12 atoms, 480 k-points): 62 s on 16 vCPUs (AMD EPYC).", "pydefect, finite-size charge corrections, 24 runs: 2 to 3 s each on 4 vCPUs, summing to 52 s.", "Our DFT code, DD-RSH-CAM single point of a supercell, 4 runs (1 k-point): from 4.8 min (97 atoms) to 41 min (97 atoms, spin-polarised) on 4 vCPUs (Intel Xeon), summing to 61 min.", "Its runs, timed or not, include those on the perfect crystal, and the semilocal search for the defect's structures."]}}